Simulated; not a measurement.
{"formula": "C10H12Cu2N10O2", "space_group": "P2_1/c", "property": "Bader charges", "method": {"name": "r²SCAN+rVV10, with Bader's analysis of the density", "program": "our DFT code", "known_error": "In our tests on over 100 crystals, our DFT code's and VASP's mean charges of an element differed by 0.01 e in the median, and by about 0.3 e at most, in perchlorates, where our DFT code's match a calculation with all the electrons."}, "notes": ["Sites are numbered by element in the order of the structure's list, and are given only where an element's atoms differ by 0.05 e or more.", "A Bader charge is not an oxidation state: in a salt it's usually smaller, and in an alloy it also counts how the atoms share the space.", "Our own script averages the atoms' charges, and gives any maximum of the density on a bond between two like atoms of a non-metal or metalloid to those atoms.", "The remaining notes are on the crystal's structure and ground state.", "r²SCAN binds monovalent Cu in oxides too weakly against divalent Cu and the metal, by about 0.1 eV for each Cu atom in our test against measurement. So it makes Cu₂O unstable against CuO and Cu, though the real one is stable.", "Without a U, the gap in r²SCAN+rVV10 of a compound with moments on an open d shell can be several times too narrow.", "r²SCAN+rVV10 can choose the wrong magnetic order, or give one to a crystal that really has none."], "values": {"mean_charges_e": {"Cu": 1.16, "C": 1.15, "O": -1.21, "N": -1.35, "H": 0.18}, "charges_of_unlike_sites_e": {"C1": 1.51, "C2": 1.78, "C3": 1.73, "C4": 0.34, "C5": 0.37, "N1": -1.41, "N2": -1.31, "N3": -1.37, "N4": -1.15, "N5": -1.52, "H1": 0.48, "H2": 0.02, "H3": 0.04, "H4": 0.43, "H5": 0.06, "H6": 0.05}, "mean_basin_volumes_Å3": {"Cu": 10.8, "C": 7.0, "O": 15.8, "N": 16.0, "H": 5.2}}, "structure": {"cell": {"a": 6.93, "b": 9.65, "c": 11.488, "beta": 113.86}, "sites": [["Cu", "4e", 0.0721, 0.1333, 0.2163], ["C", "4e", 0.0924, 0.0359, 0.9946], ["C", "4e", 0.1711, 0.672, 0.1127], ["C", "4e", 0.2538, 0.5959, 0.9496], ["C", "4e", 0.3311, 0.1605, 0.6737], ["C", "4e", 0.3541, 0.2156, 0.0986], ["O", "4e", 0.1389, 0.006, 0.9011], ["N", "4e", 0.0928, 0.6737, 0.1856], ["N", "4e", 0.1825, 0.1232, 0.0866], ["N", "4e", 0.2507, 0.5255, 0.8661], ["N", "4e", 0.2856, 0.212, 0.7808], ["N", "4e", 0.273, 0.682, 0.0408], ["H", "4e", 0.2362, 0.1334, 0.8223], ["H", "4e", 0.1952, 0.0992, 0.6129], ["H", "4e", 0.3445, 0.2497, 0.0059], ["H", "4e", 0.4203, 0.2473, 0.3485], ["H", "4e", 0.4714, 0.0946, 0.7055], ["H", "4e", 0.5069, 0.1642, 0.148]], "relaxed_in": "r²SCAN+rVV10", "starting_structure": "a measured one from the Crystallography Open Database"}, "ground_state": {"method": "r²SCAN+rVV10", "program": "our DFT code", "energy_above_hull_meV_per_atom": 234, "magnetic_order": "antiferromagnetic"}, "notes_on_the_results": {"notes": ["The remaining notes are on the crystal's structure and ground state.", "Its volume ends 6% smaller than in the measured structure from which it began. The calculation leaves out thermal and zero-point expansion."]}, "run_times": {"this_property": ["Our DFT code, r²SCAN+rVV10 single point with Bader charges (72 atoms, 60 k-points, spin-polarised): 3.9 min on 16 vCPUs (AMD EPYC)."]}}